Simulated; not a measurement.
{"formula": "PbCu2MnCl8", "space_group": "P-1", "property": "magnetic ground state among collinear orders", "method": {"name": "r²SCAN+U+rVV10 (U = 3 eV on Cu and 1.7 eV on Mn)", "program": "dft", "known_error": "On oxides and halides with a U in our tests, it told rightly whether a magnet has a net moment or is an antiferromagnet in 158 of 184, missed measured ordered moments by 0.3 μB on average, and gave an order to 10 of 11 that really have none. Its competing phases and elements may have used any of our builds. Put on one zero, their energies agreed within 0.13 meV per atom in nine of ten, but about one magnetic run in fifty ended in another state."}, "notes": ["The moments are spins alone, and a site's is that within a sphere whose radius is about 0.4 of its atom's shortest bond.", "A label such as Cl1 counts that element's sites, in the structure's order.", "The values with spin–orbit coupling rest on a further run, with no atom moved and the spins started along c. All the others leave it out.", "The polarisation is averaged over about 0.1 eV."], "caution": "Some of these results are doubtful; see the notes after them.", "values": {"magnetic_order": "ferrimagnetic", "kind_of_order_is_decided_in_this_method": false, "net_moment_μB_per_formula_unit": 3.0, "magnetisation_T": 0.12, "site_moments_μB": {"Cu": -0.38, "Mn": 3.91, "Cl1": -0.04, "Cl3": -0.08, "Cl4": -0.08}, "spin_polarisation_at_fermi_level_percent": 100, "whole_band_gap_of_the_insulating_spin_eV": 3.65, "with_spin_orbit": {"sizes_of_spin_moments_μB": {"Cu": 0.38, "Mn": 3.91}, "net_spin_moment_μB_per_formula_unit": 3.0}, "without_it_on_the_same_k_points": {"sizes_of_spin_moments_μB": {"Cu": 0.38, "Mn": 3.91}, "net_spin_moment_μB_per_formula_unit": 3.0}, "list_of_orders": [{"order": "parallel spins on Mn with Cu opposed", "energy_meV_per_magnetic_atom": -44}, {"order": "spins opposed in all of the Mn–Mn pairs at 5.99 Å, none at 6.34 Å and all at 8.13 Å", "energy_meV_per_magnetic_atom": -43}, {"order": "spins opposed in none of the Mn–Mn pairs at 5.99 Å, all at 6.34 Å and all at 8.13 Å", "energy_meV_per_magnetic_atom": -40}, {"order": "spins opposed in all of the Mn–Mn pairs at 5.99 Å, all at 6.34 Å and none at 8.13 Å", "energy_meV_per_magnetic_atom": -38}, {"order": "parallel spins", "energy_meV_per_magnetic_atom": 0}]}, "structure": {"cell": {"a": 5.982, "b": 6.395, "c": 8.157, "alpha": 108.18, "beta": 92.21, "gamma": 104.47}, "sites": [["Pb", "1a", 0, 0, 0], ["Cu", "2i", 0.4572, 0.6635, 0.1839], ["Mn", "1b", 0, 0, 0.5], ["Cl", "2i", 0.1159, 0.7945, 0.6598], ["Cl", "2i", 0.0943, 0.726, 0.2076], ["Cl", "2i", 0.3783, 0.2448, 0.5443], ["Cl", "2i", 0.4803, 0.2827, 0.0744]], "relaxed_in": "r²SCAN+U+rVV10 (U = 3 eV on Cu and 1.7 eV on Mn)", "starting_structure": "a calculated one from the Alexandria database"}, "ground_state": {"method": "r²SCAN+U+rVV10", "program": "dft", "energy_above_hull_meV_per_atom": 104}, "notes_on_the_results": {"notes": ["By their coarse meshes of k-points, the list's energies can be several meV off.", "The crystal's relaxation moved far from the starting structure.", "The magnetic order is undecided, since the lowest states are too close to rank with confidence. One of them has opposed spins and no net moment, and the values are for another.", "This is the lowest state found from 22 collinear starts. The list's distances and energies, per Mn, are from rougher runs with fewer k-points, on the structure relaxed from parallel spins. With the two compared states relaxed and with the full k-points, the best other state whose large spins aren't parallel lies 3.7 meV per Mn higher. The list leaves out further states, from −1.3 up.", "The electrons with a U may settle in several states, and this is the lowest that a search found in this cell.", "The ground state's Fermi level lies about 0.3 eV above a gap of about 0.3 eV, with 1 electron between them for every 12 atoms. It is a half-metal, with its gap in the minority spin.", "The crystal comes out as a metal with its U, which suits insulators: a U favours moments, and an order of charges or orbitals that would open a gap can be missed."]}}